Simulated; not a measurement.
{"formula": "SrCaZn2F8", "space_group": "I-4", "property": "Bader charges", "method": {"name": "r²SCAN, with Bader's analysis of the density", "program": "our DFT code", "known_error": "In our tests on over 100 crystals, our DFT code's and VASP's mean charges of an element differed by 0.01 e in the median, and by about 0.3 e at most, in perchlorates, where our DFT code's match a calculation with all the electrons."}, "notes": ["A Bader charge is not an oxidation state: in a salt it's usually smaller, and in an alloy it also counts how the atoms share the space.", "Our own script averages the atoms' charges, and gives any maximum of the density on a bond between two like atoms of a non-metal or metalloid to those atoms.", "The remaining notes are on the crystal's structure and ground state.", "The gap of a halide in r²SCAN is typically 25 to 35% too narrow, by our tests."], "values": {"mean_charges_e": {"Sr": 1.73, "Ca": 1.71, "Zn": 1.49, "F": -0.8}, "mean_basin_volumes_Å3": {"Sr": 15.6, "Ca": 11.4, "Zn": 10.0, "F": 14.4}}, "structure": {"cell": {"a": 5.352, "c": 11.311}, "sites": [["Sr", "2a", 0, 0, 0], ["Ca", "2c", 0, 0.5, 0.25], ["Zn", "2b", 0, 0, 0.5], ["Zn", "2d", 0, 0.5, 0.75], ["F", "8g", 0.1619, 0.258, 0.4096], ["F", "8g", 0.1804, 0.756, 0.8332]], "relaxed_in": "r²SCAN", "starting_structure": "a calculated one from the Alexandria database"}, "ground_state": {"method": "r²SCAN", "program": "our DFT code", "energy_above_hull_meV_per_atom": 20, "magnetic_order": "none"}, "run_times": {"this_property": ["Our DFT code, r²SCAN single point with Bader charges (12 atoms, 245 k-points): 16 s on 4 vCPUs (AMD EPYC)."]}}